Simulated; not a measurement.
{"formula": "Sr2FeZrO6", "space_group": "P4/mmm", "property": "relaxed structure and formation energy", "method": {"name": "r²SCAN+U (U = 2.5 eV on Fe)", "program": "dft", "known_error": "On oxides and halides with a U in our tests, it missed measured formation enthalpies by 0.03 eV per atom and volumes by 1% on average. Its competing phases and elements may have used any of our builds. Put on one zero, their energies agreed within 0.13 meV per atom in nine of ten, but about one magnetic run in fifty ended in another state."}, "notes": ["A learned potential took the relaxation's first steps, and DFT finished it. No distortion of lower symmetry was looked for, except any that an order of spins or orbitals brings, so the crystal may be unstable against one.", "The hull is built from a list of measured and predicted phases of these elements, in the same method. Most of those were relaxed by a learned potential and then loosely by DFT, which in a few left the potential's cell as it was.", "The energies of the metals with a U, and of O₂, F₂ and Cl₂, each have a shift that is fitted to measured formation enthalpies.", "The states at the Fermi level are averaged over about 0.1 eV.", "A label such as O1 counts that element's sites, in the structure's order.", "r²SCAN+U can choose the wrong magnetic order, or give one to a crystal that really has none."], "caution": "Some of these results are doubtful; see the notes after them.", "structure": {"cell": {"a": 4.054, "c": 7.864}, "sites": [["Sr", "2g", 0, 0, 0.2309], ["Fe", "1c", 0.5, 0.5, 0], ["Zr", "1d", 0.5, 0.5, 0.5], ["O", "2e", 0, 0.5, 0.5], ["O", "2f", 0, 0.5, 0], ["O", "2h", 0.5, 0.5, 0.2343]], "relaxed_in": "r²SCAN+U (U = 2.5 eV on Fe)", "before_relaxation": {"source": "a calculated one from the Alexandria database", "space_group": "P4/mmm", "cell": {"a": 4.106, "c": 8.007}, "sites": [["Sr", "2g", 0, 0, 0.2306], ["Fe", "1c", 0.5, 0.5, 0], ["Zr", "1d", 0.5, 0.5, 0.5], ["O", "2e", 0, 0.5, 0.5], ["O", "2f", 0, 0.5, 0], ["O", "2h", 0.5, 0.5, 0.2367]]}}, "values": {"formation_energy_eV_per_atom": -2.906, "energy_above_hull_meV_per_atom": 52, "band_gap_eV": 0.0, "states_at_fermi_level_per_eV_per_atom": 0.06, "unenhanced_sommerfeld_coefficient_mJ_per_K2_per_mol_of_atoms": 0.15, "density_g_per_cm3": 5.37, "volume_Å3_per_atom": 12.93, "magnetic_order": "ferromagnetic", "kind_of_order_is_decided_in_this_method": true, "net_moment_μB_per_formula_unit": 4.0, "dimensions_of_bonding": 3, "is_polar": false, "nearest_neighbours_Å": {"Fe–O": 1.84, "Zr–O": 2.03, "Sr–O": 2.72}, "neighbours": {"Sr": "12 O (4 at 2.72, 4 at 2.87 and 4 at 2.93 Å) [SrO₁₂ cuboctahedron]", "Fe": "6 O (2 at 1.84 and 4 at 2.03 Å) [FeO₆ octahedron]", "Zr": "6 O (4 at 2.03 and 2 at 2.09 Å) [ZrO₆ octahedron]", "O1": "2 Zr at 2.03 Å (180° apart) and 4 Sr at 2.93 Å", "O2": "2 Fe at 2.03 Å (180° apart) and 4 Sr at 2.72 Å", "O3": "1 Fe at 1.84 Å, 1 Zr at 2.09 Å (Fe–O–Zr 180°) and 4 Sr at 2.87 Å"}, "shortest_distances_of_other_pairs_Å": {"Sr–Fe": 3.39, "Sr–Zr": 3.56, "Sr–Sr": 3.63, "Fe–Zr": 3.93}, "lowest_mixture_of_other_formulas": [{"formula": "SrFeO3", "space_group": "Pm-3m", "share_of_atoms": 0.5, "formation_energy_eV_per_atom": -2.236, "structure_is_from": "the Materials Project"}, {"formula": "SrZrO3", "space_group": "Pnma", "share_of_atoms": 0.5, "formation_energy_eV_per_atom": -3.681, "structure_is_from": "the Materials Project"}], "energy_above_that_mixture_meV_per_atom": 52}, "notes_on_the_results": {"notes": ["Through its 12 O, Sr shares faces with 6 Sr, 4 Fe and 4 Zr, and corners with 12 Sr. Through its 6 O, Fe shares faces with 8 Sr, and corners with 4 Fe (Fe–O–Fe 180°) and 2 Zr. Through its 6 O, Zr shares faces with 8 Sr, and corners with 2 Fe and 4 Zr (Zr–O–Zr 180°).", "The formation energy is relative to fcc Sr (ferromagnetic in r²SCAN, unlike the real metal; the moments lower that metal by about 8 meV per Sr atom), Fe's fitted energy, ω-Zr (not its usual form) and O₂'s fitted energy.", "Another structure of this formula, one from the Materials Project in space group Fm-3m, lies 2 meV per atom above the crystal, which counts as a tie, and its volume is about 2% smaller.", "The Fe ions lie on a symmetry axis and, by a rough count from the net moment, may have their d level partly filled, and no run started from a Jahn–Teller distortion that alternates from ion to ion. So r²SCAN+U could have missed a gap that needs such a distortion, or an order of the orbitals or charges.", "Occupations of the d shells' natural orbitals, out of 1 for each spin, with U = 2.5 eV on Fe: Fe, majority 1.00, 0.99 × 2, 0.93, 0.82 and minority 0.33, 0.26, 0.17 × 2, 0.13.", "The electrons with a U may settle in several states, and this is the lowest that a search found in this cell.", "The crystal comes out as a metal with its U, which suits insulators: a U favours moments, and an order of charges or orbitals that would open a gap can be missed."]}, "run_times": {"relaxation_and_ground_state": ["The learned potential PET-OMat, first guess at the structure, which DFT may not use (10 atoms): 8 s on 4 vCPUs (AMD EPYC).", "r²SCAN+U single point, 14 runs (spin-polarised): from 9 s (10 atoms, 75 k-points, light settings) to 43 s (20 atoms, 72 k-points, light settings) on 4 vCPUs (Intel Xeon), summing to 5.2 min.", "r²SCAN+U single point, 4 runs (spin-polarised): from 10 s (10 atoms, 1,024 k-points) to 64 s (40 atoms, 256 k-points) on 16 vCPUs (AMD EPYC), summing to 2.0 min.", "r²SCAN+U search for the lowest filling of the orbitals, 2 runs (10 atoms, 18 k-points, spin-polarised, light settings): 7 to 10 s each on 4 vCPUs (Intel Xeon).", "r²SCAN+U relaxation, 6 runs (spin-polarised): from 16 s (10 atoms, 648 k-points, 5 steps) to 87 s (40 atoms, 256 k-points, 6 steps) on 16 vCPUs (AMD EPYC), summing to 3.5 min.", "r²SCAN+U single point (10 atoms, 150 k-points, light settings): 11 s on 4 vCPUs (Intel Xeon).", "r²SCAN+U single point with band energies, 4 runs (10 atoms, 1,024 k-points, spin-polarised): from 10 s (bands at 21 k-points) to 33 s (bands at 160 k-points) on 16 vCPUs, summing to 69 s.", "Together these used 2.1 vCPU-hours."]}}